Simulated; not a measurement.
{"formula": "RbFe(SO4)2", "space_group": "C2/m", "property": "band gap", "method": {"name": "HSE06, without phonons or spin–orbit coupling", "program": "dft", "known_error": "In our tests on 44 magnetic insulators of 3d metals, HSE06 missed the measured gap, mostly an edge of absorption, by 0.7 eV on average, and was usually too wide."}, "notes": ["Whether the gap is direct is judged in the zone of the magnetic cell, which is twice as large as the crystal's primitive cell and folds its bands.", "Excitations within a partly filled d shell can absorb light far below this gap.", "The remaining notes are on the crystal's structure and ground state.", "r²SCAN+U can choose the wrong magnetic order, or give one to a crystal that really has none."], "structure": {"cell": {"a": 8.207, "b": 5.2, "c": 8.224, "beta": 95.89}, "sites": [["Rb", "2a", 0, 0, 0], ["Fe", "2c", 0, 0, 0.5], ["S", "4i", 0.3735, 0, 0.6933], ["O", "4i", 0.2391, 0, 0.559], ["O", "4i", 0.3178, 0, 0.8548], ["O", "8j", 0.0228, 0.2682, 0.326]], "relaxed_in": "r²SCAN+U (U = 2.5 eV on Fe)", "starting_structure": "a calculated one from the Alexandria database"}, "values": {"band_gap_eV": 3.69, "gap_type": "direct", "least_direct_gap_eV": 3.69, "sizes_of_the_largest_moments_within_atomic_spheres_μB": {"Fe": 4.09}}, "ground_state": {"method": "r²SCAN+U", "program": "dft", "energy_above_hull_meV_per_atom": 0, "band_gap_eV": 2.56, "magnetic_order": "antiferromagnetic"}, "run_times": {"this_property": ["HSE06 single point with band energies (24 atoms, 32 k-points, bands at 1 k-point, spin-polarised): 72 s on 16 vCPUs (Intel Xeon)."]}}